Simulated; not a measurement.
{"formula": "CaYPd", "space_group": "I4mm", "property": "Bader charges", "method": {"name": "r²SCAN, with Bader's analysis of the density", "program": "our DFT code", "known_error": "In our tests on over 100 crystals, our DFT code's and VASP's mean charges of an element differed by 0.01 e in the median, and by about 0.3 e at most, in perchlorates, where our DFT code's match a calculation with all the electrons."}, "notes": ["A Bader charge is not an oxidation state: in a salt it's usually smaller, and in an alloy it also counts how the atoms share the space.", "Our own script averages the atoms' charges, and gives any maximum of the density on a bond between two like atoms of a non-metal or metalloid to those atoms.", "Electrons between the atoms, as in an electride, count as an atom's unless the density has a maximum there."], "structure": {"cell": {"a": 3.544, "c": 13.059}, "sites": [["Ca", "2a", 0, 0, 0], ["Y", "2a", 0, 0, 0.2604], ["Pd", "2a", 0, 0, 0.6461]], "relaxed_in": "r²SCAN", "starting_structure": "a calculated one from the Alexandria database"}, "values": {"mean_charges_e": {"Ca": 1.22, "Y": 0.91, "Pd": -2.13}, "mean_basin_volumes_Å3": {"Ca": 17.3, "Y": 28.3, "Pd": 36.4}}, "ground_state": {"method": "r²SCAN", "program": "our DFT code", "energy_above_hull_meV_per_atom": 100, "magnetic_order": "none"}, "run_times": {"this_property": ["Our DFT code, r²SCAN single point with Bader charges (3 atoms, 2,700 k-points): 29 s on 4 vCPUs (Intel Xeon)."]}}